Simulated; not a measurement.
{"formula": "NiMnNp2S5", "space_group": "Cmc2_1", "property": "magnetic ground state among collinear orders", "method": {"name": "r²SCAN", "program": "dft", "known_error": "On compounds of Ce, Yb and the actinides in our tests, it told rightly whether a magnet has a net moment or is an antiferromagnet in 29 of 41, and gave moments to 30 of 43 that have no magnetic order."}, "notes": ["The moments are spins alone, and a site's is that within a sphere whose radius is about 0.4 of its atom's shortest bond.", "A label such as Np1 counts that element's sites, in the structure's order.", "The values with spin–orbit coupling rest on a further run, with no atom moved and the spins started along c. All the others leave it out. A small change in an actinide's spin doesn't show that the coupling matters little.", "The polarisation is averaged over about 0.1 eV.", "A partly filled 5f shell has several states in r²SCAN, and a calculation can end in one that is up to 0.1 eV per atom above the lowest, with another gap and another ranking of the magnetic orders.", "The moments on neptunium are the spins alone, without the orbital moment, which opposes the spin and is usually as large or larger. The real moments on neptunium, and their order, may be quite different, or they may vanish.", "Without a U, r²SCAN can turn an insulating sulfide or selenide with moments into a metal, as r²SCAN did GaV₄S₈ in our tests, though most such metals had no gap in HSE06 either.", "r²SCAN can give a metal moments that are too large, or that the real one lacks, and can choose the wrong order."], "caution": "Some of these results are doubtful; see the notes after them.", "values": {"magnetic_order": "ferrimagnetic", "kind_of_order_is_decided_in_this_method": false, "net_moment_μB_per_formula_unit": 11.0, "magnetisation_T": 0.73, "site_moments_μB": {"Ni": -1.01, "Mn": 4.23, "Np1": 3.55, "Np2": 3.64, "S1": -0.13, "S2": -0.03, "S4": -0.05, "S5": -0.11}, "spin_polarisation_at_fermi_level_percent": 100, "whole_band_gap_of_the_insulating_spin_eV": 0.52, "with_spin_orbit": {"sizes_of_spin_moments_μB": {"Ni": 0.92, "Mn": 4.23, "Np": 3.39}, "net_spin_moment_μB_per_formula_unit": 10.74}, "without_it_on_the_same_k_points": {"sizes_of_spin_moments_μB": {"Ni": 1.02, "Mn": 4.23, "Np": 3.59}, "net_spin_moment_μB_per_formula_unit": 11.0}, "list_of_orders": [{"order": "parallel spins on Mn, Np1 and Np2 with Ni opposed", "energy_meV_per_magnetic_atom": 0}, {"order": "spins opposed in none of the Mn–Np2 pairs at 3.70 Å, none of the Mn–Mn pairs at 3.82 Å, all of the Mn–Np1 pairs at 4.13 Å, none of the Np1–Np2 pairs at 4.19 Å, none of the Mn–Np2 pairs at 5.21 Å, none of the Mn–Np1 pairs at 5.23 Å and none of the Mn–Np2 pairs at 5.32 Å", "energy_meV_per_magnetic_atom": 3.6}, {"order": "spins opposed in all of the Mn–Np2 pairs at 3.70 Å, none of the Mn–Mn pairs at 3.82 Å, all of the Mn–Np1 pairs at 4.13 Å, none of the Np1–Np2 pairs at 4.19 Å, none of the Mn–Np2 pairs at 5.21 Å, all of the Mn–Np1 pairs at 5.23 Å and all of the Mn–Np2 pairs at 5.32 Å", "energy_meV_per_magnetic_atom": 5.7}, {"order": "spins opposed in none of the Mn–Np2 pairs at 3.70 Å, all of the Mn–Mn pairs at 3.82 Å, half of the Mn–Np1 pairs at 4.13 Å, none of the Np1–Np2 pairs at 4.19 Å, none of the Mn–Np2 pairs at 5.21 Å, none of the Mn–Np1 pairs at 5.23 Å and all of the Mn–Np2 pairs at 5.32 Å", "energy_meV_per_magnetic_atom": 52}, {"order": "Mn opposed to Np (spins opposed in all of the Mn–Np2 pairs at 3.70 Å, none of the Mn–Mn pairs at 3.82 Å, all of the Mn–Np1 pairs at 4.13 Å, none of the Np1–Np2 pairs at 4.19 Å, all of the Mn–Np2 pairs at 5.21 Å, all of the Mn–Np1 pairs at 5.23 Å and all of the Mn–Np2 pairs at 5.32 Å)", "energy_meV_per_magnetic_atom": 96}]}, "structure": {"cell": {"a": 3.821, "b": 15.985, "c": 11.428}, "sites": [["Ni", "4a", 0, 0.0659, 0], ["Mn", "4a", 0, 0.3198, 0.4085], ["Np", "4a", 0, 0.3755, 0.7412], ["Np", "4a", 0, 0.3834, 0.0974], ["S", "4a", 0, 0.0023, 0.1727], ["S", "4a", 0, 0.1625, 0.4217], ["S", "4a", 0, 0.194, 0.7604], ["S", "4a", 0, 0.1933, 0.0794], ["S", "4a", 0, 0.4804, 0.4123]], "relaxed_in": "r²SCAN", "starting_structure": "a calculated one from the Alexandria database"}, "ground_state": {"method": "r²SCAN", "program": "dft", "energy_above_hull_meV_per_atom": 53}, "notes_on_the_results": {"notes": ["By their coarse meshes of k-points, the list's energies can be several meV off.", "The magnetic order is undecided, since the lowest states are too close to rank with confidence. One of them has opposed spins and no net moment, and the values are for another. Spins are opposed in all of the Mn–Ni pairs at 2.84 Å and in all of the Ni–Np1 pairs at 3.48 Å. The pairs that S bridges at over 140° are Ni–S–Np at 5.20 Å (160°), all opposed; Mn–S–Np at 5.32 Å (150°) and 5.46 Å (153°), all parallel; and Np–S–Np at 5.59 Å (153°) and 5.67 Å (178°), all parallel.", "This is the lowest state found from 43 collinear starts. The list's distances and energies, per Ni or Mn or Np atom, are from rougher runs with fewer k-points, on the structure relaxed from parallel spins. With the two compared states relaxed and with the full k-points, the best other state whose large spins aren't parallel (spins opposed in all of the Mn–Np2 pairs at 3.70 Å, none of Mn–Mn at 3.82 Å, all of Mn–Np1 at 4.13 Å, none of Np1–Np2 at 4.19 Å, none of Mn–Np2 at 5.21 Å, all of Mn–Np1 at 5.23 Å and all of Mn–Np2 at 5.32 Å) lies 3.3 meV per Ni or Mn or Np atom higher. The list leaves out further states, from +19.4 up.", "It is a half-metal, with its gap in the minority spin. r²SCAN puts the filled 5f levels of neptunium too high and the empty ones too low, which can close a gap, and then makes its magnetic order and spin polarisation unreliable.", "Spin–orbit coupling takes the ground state's density of states at the Fermi level from 0.30 to 0.58 per eV per atom. So large a change may come from a sharp peak, and is then unreliable."]}}